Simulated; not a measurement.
{"formula": "BaAgTeBr", "space_group": "P4/nmm", "property": "spin–orbit splittings at the band edges", "method": {"name": "r²SCAN with spin–orbit coupling", "program": "dft", "known_error": "In our tests on 11 semiconductors with no atom heavier than tellurium, r²SCAN's split-off energies were typically 5% under the measured ones (in Carrier and Wei, arXiv:cond-mat/0403409), while its gaps are usually too narrow, and its spin splittings have had only one test against measurement (Sakano et al., arXiv:1205.3005)."}, "notes": ["The bands, and so the gap, were made self-consistent with spin–orbit coupling, with no atom moved.", "The crystal has an inversion, which with time reversal keeps every level twofold, so no band's spins are split.", "The remaining notes are on the crystal's structure and ground state.", "r²SCAN+rVV10 puts Cu's and Ag's filled d levels too high, so such a compound's gap is typically 0.6 to 1.1 eV too narrow, and can close.", "With spin–orbit coupling a gap in r²SCAN+rVV10 is usually too narrow, so it needn't be nearer the real one than the gap without."], "values": {"r²SCAN_gap_without_the_coupling_eV": 1.15, "r²SCAN_gap_with_the_coupling_eV": 1.01, "valence_top_at": "Γ", "conduction_bottom_at": "Γ", "valence_split_off_energy_eV": 0.62, "valence_spin_splitting_meV": 0, "valence_spin_splitting_coefficient_α_eV_Å": 0, "conduction_spin_splitting_meV": 0, "conduction_spin_splitting_coefficient_α_eV_Å": 0}, "structure": {"origin_choice": 2, "cell": {"a": 4.932, "c": 9.918}, "sites": [["Ag", "2a", 0.75, 0.25, 0], ["Ba", "2c", 0.25, 0.25, 0.2926], ["Te", "2c", 0.25, 0.25, 0.8418], ["Br", "2b", 0.75, 0.25, 0.5]], "relaxed_in": "r²SCAN+rVV10", "starting_structure": "a calculated one from the Alexandria database"}, "ground_state": {"method": "r²SCAN+rVV10", "program": "dft", "energy_above_hull_meV_per_atom": 44, "magnetic_order": "none"}, "notes_on_the_results": {"notes": ["Without the coupling, the valence edge at Γ has three levels within 251 meV. With it, the second pair of levels there lies 183 meV lower than the first, and the third 744 meV lower. That fits one threefold level which the crystal field has split, with a split-off energy of 624 meV, though the levels' orbitals weren't examined.", "Without the coupling, the conduction edge isn't a threefold level that lies clear of the other bands, so it gets no split-off energy."]}, "run_times": {"this_property": ["r²SCAN single point, 2 runs (8 atoms): 14 s (75 k-points) and 14 s (192 k-points) on 4 vCPUs (Intel Xeon).", "r²SCAN single point with band energies, 2 runs (8 atoms, 75 k-points): 14 s (bands at 3 k-points) and 22 s (bands at 45 k-points) on 4 vCPUs (Intel Xeon).", "r²SCAN+SOC single point with band energies (8 atoms, 75 k-points, with a search for the band edges over many further k-points): 5 s on 16 vCPUs (AMD EPYC).", "Together these used 5.6 vCPU-minutes."]}}